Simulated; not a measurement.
{"material": "amorphous Y₀.₇Ta₀.₃O₁.₈ on GaN", "family": "amorphous insulators on GaN and silicon carbide", "design": {"channel": "GaN", "host": "Y", "guest": "Ta", "share": 0.3, "nitrogen": 0}, "what": "one cell of amorphous Y₀.₇Ta₀.₃O₁.₈", "formula": "Ta11Y25O65", "method": "Quenched from the melt with the learned potential PET-MAD, which also gave the vibrations, and relaxed with its cell in r²SCAN (our DFT code). The gap with vibrations is from one snapshot, so its difference from the gap at rest is noisy. A gap is at Γ. It passes over one filled level for every 20 anions, and up to as many empty ones that are spread over fewer than ten atoms. The optical permittivity is from r²SCAN in VASP.", "check_against_measurements": {"summary": "Barriers for holes were compared with 18 photoemission values from three groups, mostly of simple oxides on GaN. A change of insulator within one group's values was 0.63 eV off, against 1.03 eV for predicting no change, but among the metal oxides alone it was hardly better than predicting no change. Barriers for electrons failed the same check (1.6 eV off, no better than no change), and oxynitrides, the interface's own dipole and the other properties are unchecked.", "properties": {"barrier for holes": {"bar": "missed, with an error in a change of 0.63 eV, where 0.5 was allowed and predicting no change gives 1.03", "least_change_taken_as_resolved": "0.65 eV"}}, "failed": {"barrier for electrons": "an error in a change of 1.63 eV, against a bar of 0.50 and 1.60 for predicting no change"}}, "known_limit": "Against 12 measured cases on GaN and SiC, ten of this method's conduction edges were within about 0.8 eV, as often high as low. MgO's was about 3 eV too low, and that of an oxide of Al and Ti 1.5 eV too high. So a change in the barrier for electrons between insulators was no better than predicting none.", "caveats": ["By our own rule, a cell is partly crystallised if its cations' strongest Bragg peak is over half a perfect crystal's. Glassy ones have 0.15 to 0.4 of it, and some lie between.", "The hybrid's gaps of these glasses can miss those of real films by about 2 eV either way. Silica's is 9.9 eV against a measured 8.9 (Afanas'ev and Stesmans, 2000), and MgO's barriers on GaN are 2.3 eV for holes and 0.1 for electrons, against a measured 1.2 and 2.8 (Supardan and colleagues, 2019)."], "quench_ps": 14.1, "partly_crystallised": false, "density_g_cm3": 6.07, "optical_permittivity_zz": 3.927, "gap_ev": {"r2scan": 3.908, "hse06": 4.934, "dielectric_dependent_pbe0": 5.727, "dielectric_dependent_pbe0_with_vibrations": 5.445}, "cations": {"Ta": {"anions_around": 5.818, "median_bond_angstrom": 1.963}, "Y": {"anions_around": 6.84, "median_bond_angstrom": 2.317}}, "largest_force_left_ev_angstrom": 0.033, "structure_from_learned_potential": {"lattice_angstrom": [[11.321, 0.0, 0.0], [0.0, 11.321, 0.0], [0.0, 0.0, 11.321]], "sites_fractional": [["O", 0.2904, 0.9295, 0.2982], ["Ta", 0.4552, 0.673, 0.0139], ["Y", 0.2164, 0.5014, 0.1854], ["Y", 0.9211, 0.5539, 0.1903], ["O", 0.9984, 0.8625, 0.0994], ["O", 0.3056, 0.5968, 0.0223], ["O", 0.187, 0.8722, 0.9693], ["Ta", 0.5785, 0.1916, 0.5955], ["Ta", 0.0118, 0.8685, 0.9377], ["Y", 0.5126, 0.593, 0.7301], ["O", 0.6798, 0.2062, 0.7367], ["O", 0.7534, 0.4694, 0.153], ["Y", 0.0121, 0.414, 0.4633], ["Y", 0.0989, 0.3404, 0.8381], ["O", 0.9896, 0.2431, 0.9574], ["O", 0.5358, 0.5479, 0.9276], ["O", 0.7613, 0.0509, 0.3245], ["O", 0.8489, 0.7206, 0.2797], ["Y", 0.7454, 0.8773, 0.6781], ["O", 0.8676, 0.4979, 0.3639], ["Y", 0.9243, 0.9022, 0.281], ["Ta", 0.7033, 0.9103, 0.9828], ["O", 0.1907, 0.3557, 0.0364], ["O", 0.5098, 0.1031, 0.441], ["O", 0.8989, 0.7711, 0.6223], ["Y", 0.6619, 0.7414, 0.2236], ["O", 0.1631, 0.6001, 0.5365], ["Y", 0.8767, 0.146, 0.8382], ["O", 0.0582, 0.406, 0.247], ["Y", 0.5648, 0.1457, 0.8879], ["O", 0.9172, 0.2639, 0.4283], ["O", 0.2528, 0.9593, 0.7418], ["Y", 0.4697, 0.5527, 0.3511], ["O", 0.4054, 0.606, 0.5353], ["O", 0.6141, 0.7759, 0.0204], ["O", 0.059, 0.7659, 0.8095], ["O", 0.3953, 0.0165, 0.9282], ["Y", 0.4258, 0.9784, 0.1582], ["O", 0.4049, 0.736, 0.8509], ["O", 0.895, 0.3227, 0.7529], ["O", 0.0674, 0.0623, 0.2496], ["O", 0.5966, 0.7617, 0.7], ["Y", 0.04, 0.9076, 0.6383], ["O", 0.1953, 0.9128, 0.5264], ["O", 0.7828, 0.0771, 0.9883], ["O", 0.4369, 0.286, 0.5679], ["Ta", 0.732, 0.1058, 0.1654], ["O", 0.0971, 0.8261, 0.3315], ["O", 0.1779, 0.3521, 0.6199], ["Ta", 0.3262, 0.2604, 0.0714], ["O", 0.6922, 0.2535, 0.4956], ["O", 0.6571, 0.0301, 0.5828], ["Y", 0.0423, 0.2291, 0.1394], ["O", 0.7674, 0.9118, 0.1432], ["O", 0.5241, 0.6041, 0.1582], ["O", 0.561, 0.3912, 0.3357], ["O", 0.7955, 0.54, 0.8429], ["O", 0.2953, 0.6546, 0.2884], ["O", 0.3806, 0.3848, 0.1746], ["Y", 0.8056, 0.6535, 0.4663], ["O", 0.4513, 0.8701, 0.5282], ["O", 0.6303, 0.9593, 0.8354], ["O", 0.0371, 0.0154, 0.8696], ["O", 0.2369, 0.1434, 0.4408], ["O", 0.9065, 0.5246, 0.5835], ["Y", 0.9392, 0.6128, 0.7405], ["Y", 0.2218, 0.6484, 0.8569], ["Y", 0.2802, 0.7591, 0.4491], ["Y", 0.5878, 0.4181, 0.0792], ["O", 0.5902, 0.0294, 0.0622], ["Ta", 0.1599, 0.006, 0.3797], ["Y", 0.191, 0.7869, 0.1659], ["O", 0.0834, 0.5255, 0.8301], ["Ta", 0.276, 0.4889, 0.5722], ["O", 0.37, 0.159, 0.2002], ["Ta", 0.2343, 0.0306, 0.8943], ["O", 0.4634, 0.1027, 0.7094], ["O", 0.3221, 0.5246, 0.7354], ["Ta", 0.5748, 0.9409, 0.4466], ["O", 0.2119, 0.1252, 0.0424], ["O", 0.8901, 0.0281, 0.6787], ["Y", 0.4173, 0.2651, 0.3582], ["O", 0.7171, 0.8503, 0.473], ["O", 0.5516, 0.8961, 0.2862], ["O", 0.6836, 0.3213, 0.9292], ["O", 0.8418, 0.85, 0.8932], ["O", 0.9934, 0.9928, 0.4597], ["O", 0.3845, 0.8069, 0.0956], ["Y", 0.454, 0.8989, 0.7427], ["O", 0.446, 0.2785, 0.9637], ["O", 0.0873, 0.6301, 0.1215], ["O", 0.2155, 0.1813, 0.81], ["Y", 0.7514, 0.3454, 0.3221], ["Y", 0.8415, 0.1113, 0.4993], ["Ta", 0.744, 0.394, 0.7918], ["O", 0.3053, 0.4256, 0.4133], ["O", 0.8545, 0.2143, 0.1785], ["O", 0.6244, 0.2266, 0.1852], ["O", 0.6276, 0.4421, 0.6855], ["O", 0.6321, 0.6432, 0.3832], ["Y", 0.2899, 0.1705, 0.6291]]}, "structure_after_r2scan": {"lattice_angstrom": [[11.216, 0.242, -0.057], [0.242, 11.776, 0.07], [-0.057, 0.07, 10.887]], "sites_fractional": [["O", 0.2763, 0.9212, 0.2767], ["Ta", 0.4641, 0.6771, 0.003], ["Y", 0.2186, 0.4793, 0.2043], ["Y", 0.9329, 0.5538, 0.2151], ["O", 0.995, 0.8194, 0.0985], ["O", 0.3111, 0.613, 0.016], ["O", 0.1819, 0.9064, 0.9941], ["Ta", 0.5704, 0.1967, 0.5969], ["Ta", 0.0195, 0.8737, 0.9443], ["Y", 0.5272, 0.6073, 0.7066], ["O", 0.6841, 0.2085, 0.7252], ["O", 0.7933, 0.4506, 0.1548], ["Y", 0.9926, 0.4133, 0.5454], ["Y", 0.087, 0.3527, 0.8586], ["O", 0.9815, 0.2447, 0.9711], ["O", 0.5444, 0.5573, 0.9121], ["O", 0.6816, 0.0679, 0.3221], ["O", 0.8366, 0.7114, 0.288], ["Y", 0.7401, 0.8865, 0.6646], ["O", 0.8767, 0.5033, 0.4032], ["Y", 0.9224, 0.8727, 0.2852], ["Ta", 0.7024, 0.9113, 0.9805], ["O", 0.194, 0.3629, 0.0351], ["O", 0.4754, 0.1091, 0.4574], ["O", 0.9119, 0.7803, 0.6236], ["Y", 0.6507, 0.7592, 0.2391], ["O", 0.1585, 0.5437, 0.5185], ["Y", 0.875, 0.159, 0.83], ["O", 0.0571, 0.3882, 0.251], ["Y", 0.5768, 0.1548, 0.893], ["O", 0.906, 0.2699, 0.4716], ["O", 0.2389, 0.992, 0.7352], ["Y", 0.4773, 0.556, 0.3407], ["O", 0.3953, 0.5938, 0.5311], ["O", 0.6275, 0.7781, 0.0163], ["O", 0.0758, 0.7711, 0.8241], ["O", 0.3782, 0.0251, 0.9285], ["Y", 0.4017, 0.9838, 0.1414], ["O", 0.4117, 0.7383, 0.8251], ["O", 0.9147, 0.3276, 0.7409], ["O", 0.0562, 0.0387, 0.2439], ["O", 0.6871, 0.7098, 0.6792], ["Y", 0.0411, 0.9157, 0.6445], ["O", 0.1932, 0.8728, 0.5283], ["O", 0.7695, 0.0829, 0.9759], ["O", 0.4244, 0.3052, 0.581], ["Ta", 0.7208, 0.1095, 0.1602], ["O", 0.0978, 0.7967, 0.3277], ["O", 0.1804, 0.3406, 0.6145], ["Ta", 0.3373, 0.2703, 0.0603], ["O", 0.6531, 0.259, 0.463], ["O", 0.6658, 0.0504, 0.5692], ["Y", 0.0399, 0.2216, 0.1577], ["O", 0.7736, 0.9255, 0.1478], ["O", 0.5426, 0.6144, 0.1514], ["O", 0.5926, 0.4116, 0.2908], ["O", 0.7984, 0.536, 0.8829], ["O", 0.3019, 0.6419, 0.2846], ["O", 0.3996, 0.3892, 0.1527], ["Y", 0.7878, 0.6574, 0.4971], ["O", 0.5047, 0.8855, 0.5737], ["O", 0.6215, 0.9518, 0.8267], ["O", 0.0287, 0.0227, 0.8701], ["O", 0.2001, 0.1057, 0.4613], ["O", 0.8658, 0.5289, 0.6452], ["Y", 0.9087, 0.6507, 0.7803], ["Y", 0.2288, 0.624, 0.8368], ["Y", 0.2302, 0.7051, 0.4544], ["Y", 0.6237, 0.4321, 0.0697], ["O", 0.5827, 0.0199, 0.0604], ["Ta", 0.153, 0.9781, 0.378], ["Y", 0.2047, 0.7629, 0.156], ["O", 0.0698, 0.535, 0.8187], ["Ta", 0.3001, 0.4483, 0.5658], ["O", 0.3916, 0.1687, 0.192], ["Ta", 0.2114, 0.0559, 0.9014], ["O", 0.4643, 0.1135, 0.7129], ["O", 0.3318, 0.5024, 0.7299], ["Ta", 0.571, 0.9632, 0.4405], ["O", 0.2125, 0.1412, 0.0541], ["O", 0.8847, 0.0359, 0.6695], ["Y", 0.4761, 0.274, 0.3303], ["O", 0.7239, 0.8708, 0.4474], ["O", 0.5225, 0.9, 0.2906], ["O", 0.7037, 0.3281, 0.9083], ["O", 0.847, 0.8561, 0.8876], ["O", 0.9817, 0.9713, 0.4536], ["O", 0.3955, 0.8088, 0.0821], ["Y", 0.4283, 0.9216, 0.7563], ["O", 0.4337, 0.2753, 0.9275], ["O", 0.0974, 0.6089, 0.1374], ["O", 0.1957, 0.1974, 0.8116], ["Y", 0.7789, 0.3573, 0.3335], ["Y", 0.837, 0.1071, 0.4816], ["Ta", 0.7656, 0.4191, 0.7789], ["O", 0.3394, 0.4147, 0.3898], ["O", 0.8509, 0.1903, 0.2189], ["O", 0.6197, 0.2349, 0.1285], ["O", 0.6363, 0.4542, 0.6751], ["O", 0.6195, 0.656, 0.3998], ["Y", 0.2826, 0.1697, 0.627]]}, "run_times": ["r²SCAN and HSE06 on the channel's crystal in our DFT code (4 atoms): 11 s on 16 vCPUs (Intel Xeon).", "melt, quench and vibrations of the glass with PET-MAD, 6 runs (101 atoms): 1,270 to 1,423 s each on 4 vCPUs (AMD EPYC).", "r²SCAN relaxation of the glass in our DFT code, 6 runs (101 atoms): 115 to 1,038 s each on 16 vCPUs (AMD EPYC, Intel Xeon).", "levels of the glass in our DFT code, once with HSE06 and twice with dielectric-dependent PBE0, 6 runs (101 atoms): 307 to 433 s each on 16 vCPUs (Intel Xeon).", "melt and quench of the insulator on the channel with PET-MAD, 10 runs (278 atoms): 794 to 2,081 s each on 16 vCPUs (AMD EPYC, Intel Xeon).", "r²SCAN relaxation of the stack in our DFT code, 10 runs (368 atoms): 452 to 675 s each on 16 vCPUs (AMD EPYC, Intel Xeon)."]}